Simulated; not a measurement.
{"formula": "MnF2", "space_group": "Pnma", "property": "magnetic ground state among collinear orders", "method": {"name": "r²SCAN+U (U = 1.7 eV on Mn)", "program": "dft", "known_error": "On oxides and halides with a U in our tests, it told rightly whether a magnet has a net moment or is an antiferromagnet in 158 of 184, missed measured ordered moments by 0.3 μB on average, and gave an order to 10 of 11 that really have none. Its competing phases and elements may have used one too. Put on one zero, their energies agreed within 0.13 meV per atom in nine of ten, but about one magnetic run in fifty ended in another state."}, "notes": ["The moments are spins alone, and a site's is that within a sphere whose radius is about 0.4 of its atom's shortest bond.", "A label such as F1 counts that element's sites, in the structure's order.", "In our tests on five chlorides and bromides, the gap in r²SCAN with a U was up to 1.5 eV too narrow. We have tested no fluoride, whose gap may be several eV too narrow."], "caution": "Some of these results are doubtful; see the notes after them.", "values": {"magnetic_order": "antiferromagnetic", "kind_of_order_is_decided_in_this_method": true, "net_moment_μB_per_formula_unit": 0.0, "site_moments_μB": {"Mn": [4.32, -4.32], "F1": [0.04, -0.04], "F2": [0.05, -0.05]}, "list_of_orders": [{"order": "the ground state's order (spins opposed in all of the Mn–Mn pairs at 3.45 Å, none at 3.47 Å, none at 3.49 Å and all at 5.45 Å)", "energy_meV_per_magnetic_atom": -10.6}, {"order": "spins opposed in all of the Mn–Mn pairs at 3.45 Å, all at 3.47 Å, half at 3.49 Å and none at 5.45 Å", "energy_meV_per_magnetic_atom": -9.4}, {"order": "spins opposed in all of the Mn–Mn pairs at 3.45 Å, all at 3.47 Å, half at 3.49 Å and all at 5.45 Å", "energy_meV_per_magnetic_atom": -9.3}, {"order": "spins opposed in half of the Mn–Mn pairs at 3.45 Å, all at 3.47 Å, half at 3.49 Å and half at 5.45 Å", "energy_meV_per_magnetic_atom": -8.8}, {"order": "parallel spins", "energy_meV_per_magnetic_atom": 0}]}, "structure": {"cell": {"a": 5.573, "b": 3.464, "c": 6.693}, "sites": [["Mn", "4c", 0.2439, 0.25, 0.1008], ["F", "4c", 0.1376, 0.25, 0.415], ["F", "4c", 0.5077, 0.25, 0.6551]], "relaxed_in": "r²SCAN+U (U = 1.7 eV on Mn)", "starting_structure": "a calculated one from the Materials Cloud three-dimensional crystals database, as copied in the data set Massive Atomic Diversity"}, "ground_state": {"method": "r²SCAN+U", "program": "dft", "energy_above_hull_meV_per_atom": 57}, "notes_on_the_results": {"notes": ["By their coarse meshes of k-points, the list's energies can be several meV off.", "The crystal lies 57 meV per atom above another structure of this formula, a measured one (COD 9007535) in space group P4_2/mnm.", "Spins are opposed in all of the Mn–Mn pairs at 3.43 Å and in none at 3.46 Å. The spins form alternating (110) layers, 1.5 Å apart.", "This is the lowest state found from 13 collinear starts. The list's distances and energies, per Mn, are from rougher runs with fewer k-points, on the structure relaxed from parallel spins. With the two compared states relaxed and with the full k-points, this state lies 11.0 meV per Mn below parallel spins. The list leaves out further states, from −8.7 up."]}}